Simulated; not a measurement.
{"material": "amorphous Sc₀.₆Ti₀.₄O₁.₇ on monolayer MoS₂", "family": "amorphous insulators on monolayer channels", "design": {"channel": "MoS2", "host": "Sc", "guest": "Ti", "share": 0.4, "nitrogen": 0}, "what": "one periodic stack of amorphous Sc₀.₆Ti₀.₄O₁.₇ and monolayer MoS₂, with two interfaces", "formula": "Mo12Sc26Ti17H8O77S24", "method": "A stack is periodic, with one perfect trigonal prismatic sheet of 12 formula units between the two faces of a film of the insulator. The film was melted and quenched alone by the learned potential PET-MAD, with every mass set to 25 u, and four hydrogens on each face, which extra anions balance (two H₂O in an oxide). Restraints kept it within 21 Å, the anions apart, and each hydrogen on an anion near its face. That potential, with D3's dispersion, laid the sheet on the film and set the stack's height. Then r²SCAN+rVV10 relaxed its atoms for up to about eight steps at Γ, and r²SCAN at one other k-point lined up the sheet and the film's middle by the potentials at their atoms. The insulator's edges are medians over 6 cells of the glass alone, which PET-MAD quenched and r²SCAN relaxed. They are from PBE0 with 1/ε∞ of exact exchange, in one snapshot of PET-MAD's zero-point and 300 K vibrations. The sheet is cut from the 2H crystal, as r²SCAN+rVV10 relaxes that. Its edges are the free sheet's in HSE06, each moved as spin–orbit coupling moves r²SCAN's. The code is our DFT code, but for the crystal, the spin–orbit shifts and the glass's ε∞, which are VASP's.", "check_against_measurements": {"summary": "This method failed its check, against 20 barriers for holes by photoemission on MoS₂ and WS₂ of one or more layers. A change of insulator was 1.31 eV off (root mean square), where 0.5 was allowed and predicting no change gives 1.28. The values were 1.0 eV off, and the worst, one each of TiO₂ and ZnO, 2.5 eV. Three changes of channel on silica were 0.95 eV off, against 0.57. Six conduction edges by internal photoemission were from 0.4 eV too low to 1.4 eV too high. These figures are from before hydrogen was tethered to the anions in the melt. The channel's gap, which the barrier for electrons subtracts, is unchecked, as are the density, the permittivity and the bonds.", "properties": {}}, "caveats": ["The barriers rest on the dipoles of the film's faces, which the potential and the assumed amount of hydrogen set, and the standard errors leave that out. The potential feels no long-range field, and nothing keeps a film unpolarised. So a stack's barriers are for the film's middle, between faces whose own can differ by 2 eV. An insulator that is grown on a sheet may meet it quite differently, and its screening of the sheet's gap isn't included.", "A stack has a gap if r²SCAN gives it over 0.3 eV at its one k-point. The others are averaged in, and the mean is unsound if they are the majority.", "By our own rule, a cell is partly crystallised if its cations' strongest Bragg peak is over half a perfect crystal's. Glassy ones have 0.15 to 0.4 of it, and some lie between.", "The hybrid's gaps of these glasses can miss those of real films by about 2 eV either way. Silica's is 9.9 eV against a measured 8.9 (Afanas'ev and Stesmans, 2000).", "The quick quench leaves defects in some films, such as molecules of water, or silicon with under four anions."], "this_stack": {"electron_barrier_ev": 1.092, "hole_barrier_ev": 2.052, "r2scan_gap_at_one_k_point_ev": 2.11}, "mean_of_all_stacks": {"electron_barrier_ev": 1.557, "hole_barrier_ev": 1.588, "percent_with_a_gap": 100.0}, "partly_crystallised": false, "strongest_bragg_peak_of_the_cations": 0.275, "closest_pair_across_without_hydrogen": {"atoms": "S–O", "angstrom": 2.81}, "hydrogens_on_no_anion": 0, "oxygens_with_two_or_more_hydrogens": 0, "quench_ps": 14.4, "structure_from_learned_potential": {"lattice_angstrom": [[11.0, 0.0, 0.0], [-5.5, 9.526, 0.0], [0.0, 0.0, 23.592]], "sites_fractional": [["Mo", 0.1634, 0.667, 0.0787], ["S", 0.8296, 0.3338, 0.0128], ["S", 0.8308, 0.3342, 0.1446], ["Mo", 0.3319, 0.0005, 0.0787], ["S", 0.9965, 0.6664, 0.0127], ["S", 0.9967, 0.6672, 0.1448], ["Mo", 0.1636, 0.168, 0.0785], ["S", 0.8304, 0.8339, 0.0133], ["S", 0.8277, 0.8315, 0.1435], ["Mo", 0.3297, 0.5017, 0.0787], ["S", 0.9964, 0.1671, 0.0125], ["S", 0.9967, 0.1685, 0.1442], ["Mo", 0.4964, 0.8339, 0.0787], ["S", 0.1636, 0.5012, 0.0125], ["S", 0.1628, 0.5005, 0.1446], ["Mo", 0.4968, 0.334, 0.0789], ["S", 0.165, 0.0006, 0.0132], ["S", 0.1654, 0.001, 0.1435], ["Mo", 0.6619, 0.6659, 0.0782], ["S", 0.3305, 0.3362, 0.0133], ["S", 0.3292, 0.3349, 0.1445], ["Mo", 0.8294, 0.0003, 0.0788], ["S", 0.496, 0.6677, 0.0126], ["S", 0.4966, 0.6677, 0.1446], ["Mo", 0.6635, 0.1673, 0.079], ["S", 0.3303, 0.8338, 0.0128], ["S", 0.3302, 0.8339, 0.1446], ["Mo", 0.8303, 0.5001, 0.0789], ["S", 0.4975, 0.1676, 0.013], ["S", 0.4967, 0.1677, 0.145], ["Mo", 0.9966, 0.8327, 0.0787], ["S", 0.6637, 0.4995, 0.0131], ["S", 0.6636, 0.5011, 0.1447], ["Mo", 0.9968, 0.3346, 0.0782], ["S", 0.6631, 0.0007, 0.0129], ["S", 0.6633, 0.0003, 0.1449], ["O", 0.3967, 0.5567, 0.3589], ["Ti", 0.1886, 0.1756, 0.8676], ["O", 0.9744, 0.9733, 0.468], ["O", 0.364, 0.2418, 0.8961], ["O", 0.8832, 0.2385, 0.5175], ["O", 0.0275, 0.9273, 0.3544], ["O", 0.4637, 0.4117, 0.5941], ["O", 0.3323, 0.7141, 0.7214], ["O", 0.3997, 0.4841, 0.8367], ["Ti", 0.8788, 0.7222, 0.6142], ["Sc", 0.8302, 0.7666, 0.4858], ["O", 0.4528, 0.4789, 0.7139], ["Sc", 0.5929, 0.7386, 0.3726], ["O", 0.6974, 0.6608, 0.4183], ["Ti", 0.059, 0.3726, 0.4893], ["O", 0.97, 0.2843, 0.6444], ["O", 0.4828, 0.2567, 0.6872], ["O", 0.7176, 0.9989, 0.6058], ["Ti", 0.266, 0.6097, 0.564], ["Sc", 0.1027, 0.6896, 0.4856], ["O", 0.0637, 0.5292, 0.549], ["Sc", 0.9055, 0.4267, 0.6235], ["O", 0.5036, 0.2081, 0.51], ["O", 0.6764, 0.5274, 0.8811], ["O", 0.9658, 0.974, 0.2371], ["Sc", 0.5992, 0.191, 0.6564], ["O", 0.9429, 0.6905, 0.4436], ["O", 0.2749, 0.4915, 0.6325], ["Sc", 0.973, 0.2897, 0.3573], ["Ti", 0.142, 0.3815, 0.6838], ["O", 0.7152, 0.3257, 0.5846], ["O", 0.1595, 0.7027, 0.3073], ["Sc", 0.6539, 0.0578, 0.3537], ["O", 0.4814, 0.7289, 0.5875], ["O", 0.3062, 0.6481, 0.8296], ["Sc", 0.6422, 0.4541, 0.7283], ["Sc", 0.359, 0.8288, 0.795], ["O", 0.5799, 0.757, 0.6953], ["Sc", 0.9152, 0.0759, 0.6372], ["O", 0.1798, 0.8208, 0.744], ["O", 0.7216, 0.6187, 0.6675], ["O", 0.5688, 0.0085, 0.496], ["O", 0.4865, 0.4249, 0.479], ["Ti", 0.1077, 0.0127, 0.5295], ["O", 0.0672, 0.9912, 0.8856], ["O", 0.2035, 0.1283, 0.794], ["Sc", 0.4579, 0.2284, 0.3268], ["O", 0.5647, 0.1372, 0.2926], ["O", 0.9988, 0.8192, 0.5483], ["O", 0.312, 0.9516, 0.8424], ["O", 0.9197, 0.8264, 0.7787], ["O", 0.5067, 0.3283, 0.7912], ["Sc", 0.8379, 0.0606, 0.4598], ["O", 0.0472, 0.1148, 0.5675], ["Sc", 0.782, 0.8053, 0.7203], ["O", 0.0342, 0.2307, 0.4351], ["Sc", 0.6157, 0.4293, 0.5422], ["Sc", 0.1152, 0.1002, 0.4041], ["Ti", 0.2796, 0.3717, 0.3283], ["Ti", 0.6934, 0.0343, 0.761], ["O", 0.1476, 0.4451, 0.3215], ["O", 0.1327, 0.3027, 0.8774], ["Sc", 0.4732, 0.6369, 0.7714], ["O", 0.8108, 0.509, 0.7846], ["O", 0.1965, 0.3892, 0.7589], ["Ti", 0.4987, 0.402, 0.8576], ["O", 0.3134, 0.2568, 0.3809], ["Ti", 0.3844, 0.0466, 0.5517], ["O", 0.7781, 0.214, 0.788], ["O", 0.7379, 0.639, 0.5573], ["Sc", 0.8965, 0.9915, 0.309], ["O", 0.0836, 0.4966, 0.4328], ["O", 0.2554, 0.7356, 0.6228], ["O", 0.0815, 0.191, 0.3333], ["Sc", 0.1112, 0.9041, 0.808], ["Sc", 0.3921, 0.9168, 0.4361], ["O", 0.7498, 0.4323, 0.4745], ["Sc", 0.5199, 0.5857, 0.64], ["O", 0.7704, 0.1951, 0.4139], ["O", 0.8251, 0.0163, 0.721], ["Sc", 0.0323, 0.7494, 0.361], ["O", 0.2545, 0.9147, 0.5057], ["Ti", 0.4272, 0.2667, 0.4456], ["O", 0.8066, 0.8107, 0.8805], ["O", 0.474, 0.8384, 0.3791], ["O", 0.77, 0.3599, 0.6942], ["Sc", 0.3332, 0.269, 0.733], ["O", 0.1997, 0.7691, 0.4092], ["O", 0.0231, 0.4593, 0.821], ["Ti", 0.1548, 0.692, 0.6901], ["Sc", 0.4679, 0.8417, 0.6604], ["O", 0.7589, 0.95, 0.388], ["O", 0.4766, 0.0054, 0.6055], ["Sc", 0.2584, 0.2944, 0.5869], ["O", 0.5813, 0.3674, 0.3816], ["O", 0.5666, 0.8753, 0.7996], ["O", 0.6617, 0.6405, 0.7796], ["O", 0.7172, 0.8713, 0.5053], ["O", 0.858, 0.5633, 0.3463], ["O", 0.0495, 0.4985, 0.7065], ["O", 0.1741, 0.2316, 0.6696], ["O", 0.9978, 0.7127, 0.8554], ["O", 0.4346, 0.0931, 0.3965], ["O", 0.5629, 0.0257, 0.7106], ["O", 0.6937, 0.8007, 0.2968], ["O", 0.2212, 0.4207, 0.5285], ["Sc", 0.7091, 0.2388, 0.492], ["O", 0.2411, 0.1481, 0.4777], ["Ti", 0.1859, 0.4555, 0.8295], ["O", 0.9795, 0.6428, 0.642], ["Ti", 0.748, 0.5235, 0.4062], ["O", 0.2708, 0.0998, 0.5846], ["Ti", 0.8064, 0.6701, 0.8341], ["Sc", 0.2478, 0.6272, 0.3664], ["O", 0.8261, 0.1405, 0.307], ["O", 0.9099, 0.8833, 0.6481], ["O", 0.314, 0.713, 0.5023], ["O", 0.3776, 0.3352, 0.2794], ["Ti", 0.8827, 0.4007, 0.7669], ["Ti", 0.6029, 0.9007, 0.5491], ["H", 0.1259, 0.6505, 0.2725], ["H", 0.6718, 0.748, 0.2621], ["H", 0.6153, 0.1604, 0.2573], ["H", 0.0636, 0.0122, 0.2288], ["H", 0.7478, 0.7752, 0.9135], ["H", 0.3596, 0.0298, 0.8679], ["H", 0.0152, 0.6349, 0.8517], ["H", 0.962, 0.9296, 0.8903]]}, "structure_after_r2scan": {"lattice_angstrom": [[11.0, 0.0, 0.0], [-5.5, 9.526, 0.0], [0.0, 0.0, 23.592]], "sites_fractional": [["Mo", 0.0853, 0.5833, 0.0779], ["S", 0.7519, 0.2506, 0.0116], ["S", 0.7521, 0.2498, 0.1442], ["Mo", 0.2532, 0.9162, 0.0772], ["S", 0.9183, 0.5833, 0.0118], ["S", 0.919, 0.5828, 0.1447], ["Mo", 0.0843, 0.0822, 0.0783], ["S", 0.7511, 0.7492, 0.0132], ["S", 0.7519, 0.75, 0.1449], ["Mo", 0.2513, 0.4163, 0.0783], ["S", 0.9183, 0.0826, 0.0116], ["S", 0.9186, 0.0849, 0.144], ["Mo", 0.4189, 0.7496, 0.078], ["S", 0.0857, 0.4172, 0.0116], ["S", 0.0846, 0.4164, 0.1443], ["Mo", 0.418, 0.2495, 0.0782], ["S", 0.0843, 0.9148, 0.0121], ["S", 0.0884, 0.9158, 0.143], ["Mo", 0.5845, 0.5824, 0.0787], ["S", 0.2501, 0.2488, 0.0126], ["S", 0.2508, 0.2489, 0.1446], ["Mo", 0.7522, 0.9172, 0.0786], ["S", 0.4185, 0.5823, 0.012], ["S", 0.4179, 0.583, 0.1447], ["Mo", 0.5854, 0.0835, 0.0779], ["S", 0.2526, 0.7491, 0.0113], ["S", 0.2524, 0.7499, 0.144], ["Mo", 0.7519, 0.4168, 0.0783], ["S", 0.4193, 0.0842, 0.0113], ["S", 0.4185, 0.0828, 0.1441], ["Mo", 0.9185, 0.749, 0.0787], ["S", 0.5848, 0.4164, 0.0125], ["S", 0.5848, 0.4156, 0.1448], ["Mo", 0.9187, 0.2502, 0.0775], ["S", 0.5857, 0.9166, 0.0119], ["S", 0.5851, 0.917, 0.1445], ["O", 0.4138, 0.579, 0.3592], ["Ti", 0.2203, 0.207, 0.8687], ["O", 0.9962, 0.9972, 0.4677], ["O", 0.3951, 0.2784, 0.8981], ["O", 0.903, 0.2587, 0.5159], ["O", 0.0474, 0.9483, 0.3551], ["O", 0.4874, 0.4376, 0.5942], ["O", 0.3589, 0.7432, 0.7211], ["O", 0.4228, 0.5086, 0.8356], ["Ti", 0.9017, 0.7477, 0.614], ["Sc", 0.8519, 0.79, 0.4852], ["O", 0.4789, 0.5076, 0.7147], ["Sc", 0.6097, 0.7583, 0.3739], ["O", 0.7187, 0.6831, 0.418], ["Ti", 0.08, 0.3948, 0.4888], ["O", 0.9929, 0.3084, 0.6441], ["O", 0.5083, 0.2869, 0.6879], ["O", 0.7333, 0.0184, 0.6038], ["Ti", 0.2856, 0.6319, 0.5645], ["Sc", 0.1227, 0.7125, 0.4859], ["O", 0.0841, 0.5521, 0.5499], ["Sc", 0.9299, 0.4533, 0.6236], ["O", 0.525, 0.2336, 0.5094], ["O", 0.7045, 0.5606, 0.883], ["O", 0.9542, 0.9442, 0.239], ["Sc", 0.6222, 0.219, 0.6564], ["O", 0.9626, 0.7118, 0.4435], ["O", 0.2973, 0.5151, 0.6324], ["Sc", 0.9895, 0.3063, 0.3545], ["Ti", 0.1648, 0.4042, 0.6838], ["O", 0.7387, 0.3504, 0.5846], ["O", 0.178, 0.7222, 0.3073], ["Sc", 0.6729, 0.0741, 0.3514], ["O", 0.5022, 0.751, 0.5874], ["O", 0.3349, 0.6756, 0.8285], ["Sc", 0.6688, 0.4826, 0.7286], ["Sc", 0.3859, 0.8566, 0.7951], ["O", 0.6051, 0.7839, 0.6947], ["Sc", 0.9314, 0.0984, 0.6352], ["O", 0.205, 0.847, 0.745], ["O", 0.7452, 0.6453, 0.6678], ["O", 0.5789, 0.0297, 0.4975], ["O", 0.5103, 0.4509, 0.4786], ["Ti", 0.1306, 0.0375, 0.529], ["O", 0.1046, 0.0215, 0.8878], ["O", 0.232, 0.1568, 0.7951], ["Sc", 0.476, 0.2514, 0.3263], ["O", 0.585, 0.1612, 0.2935], ["O", 0.0205, 0.8442, 0.548], ["O", 0.333, 0.9707, 0.845], ["O", 0.9463, 0.8569, 0.7798], ["O", 0.5353, 0.3591, 0.7922], ["Sc", 0.8609, 0.0835, 0.4586], ["O", 0.0701, 0.1402, 0.5675], ["Sc", 0.8078, 0.8332, 0.7207], ["O", 0.0548, 0.2548, 0.433], ["Sc", 0.6382, 0.4522, 0.5423], ["Sc", 0.1364, 0.124, 0.403], ["Ti", 0.2972, 0.3946, 0.3269], ["Ti", 0.72, 0.0642, 0.7608], ["O", 0.164, 0.466, 0.3216], ["O", 0.1561, 0.3281, 0.8764], ["Sc", 0.499, 0.6651, 0.7714], ["O", 0.8372, 0.539, 0.7847], ["O", 0.2202, 0.4155, 0.7588], ["Ti", 0.5278, 0.4346, 0.8583], ["O", 0.3332, 0.2857, 0.3805], ["Ti", 0.4072, 0.0697, 0.5504], ["O", 0.806, 0.2442, 0.7879], ["O", 0.7621, 0.6621, 0.5567], ["Sc", 0.9118, 0.0049, 0.3098], ["O", 0.1056, 0.5229, 0.4343], ["O", 0.2783, 0.7591, 0.6228], ["O", 0.0992, 0.209, 0.3311], ["Sc", 0.1385, 0.9331, 0.809], ["Sc", 0.4098, 0.9423, 0.435], ["O", 0.7712, 0.453, 0.4738], ["Sc", 0.5441, 0.6117, 0.6402], ["O", 0.7854, 0.2109, 0.4127], ["O", 0.8483, 0.0431, 0.7197], ["Sc", 0.0517, 0.7703, 0.3608], ["O", 0.2723, 0.9386, 0.5049], ["Ti", 0.4469, 0.2922, 0.445], ["O", 0.8434, 0.8429, 0.8836], ["O", 0.4967, 0.8644, 0.3801], ["O", 0.7947, 0.3881, 0.6943], ["Sc", 0.3598, 0.2988, 0.7343], ["O", 0.2194, 0.7911, 0.4094], ["O", 0.0507, 0.4915, 0.8206], ["Ti", 0.1801, 0.7182, 0.6907], ["Sc", 0.4944, 0.8701, 0.6599], ["O", 0.7821, 0.9711, 0.3872], ["O", 0.4955, 0.0323, 0.6068], ["Sc", 0.2817, 0.3187, 0.5873], ["O", 0.6009, 0.3892, 0.3816], ["O", 0.5934, 0.9047, 0.7991], ["O", 0.6884, 0.6707, 0.7807], ["O", 0.7349, 0.8932, 0.5024], ["O", 0.8788, 0.5842, 0.346], ["O", 0.0738, 0.5249, 0.7063], ["O", 0.2022, 0.2587, 0.6701], ["O", 0.0246, 0.7404, 0.856], ["O", 0.4442, 0.1166, 0.3961], ["O", 0.5904, 0.0544, 0.7099], ["O", 0.7027, 0.821, 0.2977], ["O", 0.2415, 0.4431, 0.5286], ["Sc", 0.7284, 0.2593, 0.4905], ["O", 0.2614, 0.1736, 0.4767], ["Ti", 0.2107, 0.4824, 0.8294], ["O", 0.0034, 0.6701, 0.6425], ["Ti", 0.7688, 0.5453, 0.4058], ["O", 0.2947, 0.1263, 0.583], ["Ti", 0.8338, 0.7002, 0.8356], ["Sc", 0.2651, 0.6474, 0.3667], ["O", 0.8436, 0.1561, 0.3048], ["O", 0.9304, 0.9089, 0.6473], ["O", 0.3339, 0.7369, 0.5031], ["O", 0.3964, 0.3579, 0.2785], ["Ti", 0.9093, 0.4305, 0.7667], ["Ti", 0.6193, 0.9191, 0.5467], ["H", 0.1415, 0.6647, 0.2739], ["H", 0.6882, 0.77, 0.2629], ["H", 0.6355, 0.1863, 0.2581], ["H", 0.0527, 0.9757, 0.2344], ["H", 0.7909, 0.8072, 0.9183], ["H", 0.3652, 0.0141, 0.8813], ["H", 0.0416, 0.6622, 0.8515], ["H", 0.9996, 0.9609, 0.893]]}, "definitions": "The barrier for holes is the channel's valence edge less the insulator's, and that for electrons is the insulator's conduction edge less the channel's. By our own rule, the glass's valence edge passes over one filled level for every 20 anions, which in oxides usually puts it 0.2 to 0.7 eV under the highest, and with nitrogen can put it further. Its conduction edge passes over up to as many empty levels that are spread over fewer than ten atoms.", "run_times": ["r²SCAN and HSE06 on the channel in our DFT code, 2 runs (3 to 12 atoms): 8 to 30 s each on 16 vCPUs (AMD EPYC, Intel Xeon).", "melt, quench and vibrations of the glass with PET-MAD, 6 runs (108 atoms): 1,281 to 2,616 s each on 4 vCPUs (AMD EPYC, Intel Xeon).", "r²SCAN relaxation of the glass in our DFT code, 6 runs (108 atoms): 129 to 663 s each on 16 vCPUs (AMD EPYC, Intel Xeon).", "levels of the glass in our DFT code, once with HSE06 and twice with dielectric-dependent PBE0, 6 runs (108 atoms): 391 to 522 s each on 16 vCPUs (AMD EPYC, Intel Xeon).", "melt and quench of the film with PET-MAD, 16 runs (128 atoms): 1,856 to 2,106 s each on 4 vCPUs (AMD EPYC).", "relaxation of the sheet on the film with PET-MAD and D3, 16 runs (164 atoms): 491 to 1,086 s each on 4 vCPUs (AMD EPYC).", "r²SCAN+rVV10 relaxation of the stack in our DFT code, 16 runs (164 atoms): 78 to 210 s each on 16 vCPUs (AMD EPYC, Intel Xeon)."]}